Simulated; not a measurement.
{"formula": "V2Ni9Cu", "space_group": "P4/mmm", "property": "magnetic ordering temperature, exchange couplings and magnons", "method": {"name": "r²SCAN linear response, with a classical Monte Carlo", "program": "The DFT code and UppASD 6.0.2"}, "notes": ["The spins are turned slightly, with all the electrons free to relax, and the energy is mapped on E = −Σ J e·e over pairs of unit vectors, so a positive J favours parallel spins.", "The Curie–Weiss temperature is much rougher than an ordering temperature, and can have the wrong sign where couplings compete.", "A coupling's neighbours are the number of such pairs that an atom of its first site has, on average.", "An element's sites are numbered as they come in the structure."], "caution": "Some of these results are doubtful; see the notes after them.", "structure": {"cell": {"a": 3.513, "c": 10.486}, "sites": [["V", "2g", 0, 0, 0.326], ["Ni", "1c", 0.5, 0.5, 0], ["Ni", "2e", 0, 0.5, 0.5], ["Ni", "2h", 0.5, 0.5, 0.3355], ["Ni", "4i", 0, 0.5, 0.17], ["Cu", "1a", 0, 0, 0]], "relaxed_in": "r²SCAN", "starting_structure": "a calculated one from the Alexandria database"}, "values": {"curie_temperature_K": 32, "mean_field_temperature_K": 41, "curie_weiss_temperature_K": 41, "model_keeps_the_order": true, "magnon_bandwidth_meV": 65, "mean_spins_with_what_they_induce_μB": {"Ni1": 0.47}, "chief_couplings": [{"pair": "Ni1–Ni1", "distance_Å": 3.51, "neighbours": 4, "J_meV": 0.43}, {"pair": "Ni1–Ni1", "distance_Å": 4.97, "neighbours": 4, "J_meV": 1.45}, {"pair": "Ni1–Ni1", "distance_Å": 7.03, "neighbours": 4, "J_meV": 0.35}, {"pair": "Ni1–Ni1", "distance_Å": 7.85, "neighbours": 8, "J_meV": -0.05}, {"pair": "Ni1–Ni1", "distance_Å": 9.94, "neighbours": 4, "J_meV": 0.24}, {"pair": "Ni1–Ni1", "distance_Å": 10.49, "neighbours": 2, "J_meV": 0.25}, {"pair": "Ni1–Ni1", "distance_Å": 11.06, "neighbours": 8, "J_meV": 0.09}]}, "ground_state": {"method": "r²SCAN", "program": "dft", "energy_above_hull_meV_per_atom": 10, "magnetic_order": "ferromagnetic"}, "notes_on_the_results": {"notes": ["In this calculation it is a metal.", "All of one atom's couplings add up to: Ni1 +10.5 meV. The model fades them out between 12 and 24 Å, and each sum is of the faded ones, though the chief couplings are given whole.", "In the model this order is stable against every small turn, so no spiral, canting or other order lies lower.", "Moments this small change their size as they turn, which the model leaves out, so the temperatures may be wrong by a factor of two or more.", "The magnons are from linear spin-wave theory without anisotropy, and the stiffness D of ħω = Dq² is 218 meV Å², the geometric mean of three principal values that run from 160 to 430. That is an exchange stiffness A of 0.32 pJ/m. But the long waves depend too much on distant couplings for that to be given as a value. The higher magnons would be broadened by the electrons' spin flips. The model holds these small moments at a fixed size, so its magnons may be far off.", "The response is on a k-mesh of 980 points, with a smearing of 0.1 eV.", "A metal's distant couplings converge slowly. In our test on 142 metals of up to 16 atoms, by the force theorem, a k-mesh 1.5 times as fine, with the couplings faded out by 36 Å, changed the mean-field temperature by a median 1%. It changed those stiffnesses and magnon speeds that we would give as values by a median 3%, and one in ten by over 14%, and it reversed the order's stability against small turns in 9 of the metals.", "The remaining notes are on the crystal's structure and ground state.", "DFT often gives a metal weak moments that the real one lacks, so this one's may not be real."]}, "run_times": {"this_property": ["r²SCAN single point (12 atoms, 128 k-points, spin-polarised, light settings): 16 s on 4 vCPUs (AMD EPYC).", "r²SCAN single point with exchange couplings (12 atoms, 980 k-points, spin-polarised): 10 min on 16 vCPUs (Intel Xeon).", "UppASD, classical Heisenberg Monte Carlo temperature scan with the model's ground state and spin waves (1 spin and 230 couplings per cell, supercells of some thousands of spins): 3.1 min on 2 vCPUs (AMD EPYC).", "Together these used 2.9 vCPU-hours."]}}